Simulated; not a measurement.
{"formula": "C2HN3PbS", "space_group": "Pbca", "property": "relaxed structure and formation energy", "method": {"name": "r²SCAN+rVV10", "program": "dft", "known_error": "On molecular and organic crystals with hydrogen in our tests, none with a Hubbard U, it put 14 formation energies 0.1 eV per atom below their measured enthalpies, and made volumes 5% too small, on average. Its competing phases and elements may have used any of our builds. Put on one zero, their energies agreed within 0.13 meV per atom in nine of ten, but about one magnetic run in fifty ended in another state."}, "notes": ["A learned potential took the relaxation's first steps, and DFT finished it. No distortion of lower symmetry was looked for, except any that an order of spins or orbitals brings, so the crystal may be unstable against one.", "The values with spin–orbit coupling rest on a further run, with no atom moved. All the others leave it out. In our tests on four compounds of Pb, formation energies lay 0.12 eV per atom below measured enthalpies on average without the coupling, and 0.03 below with it.", "The hull is built from a list of measured and predicted phases of these elements, in the same method. Most of those were relaxed by a learned potential and then loosely by DFT, which in a few left the potential's cell as it was.", "Without spin–orbit coupling, which lowers free atoms of Tl, Pb, Bi and Po, the cohesive energy is too high.", "An organic compound can lie far above the hull and still keep, since its bonds change only over high barriers.", "The groups are judged by their atoms' distances, and leave out bonds to metals.", "A label such as C1 counts that element's sites, in the structure's order.", "The formation energy is relative to fcc Pb, graphite, N₂ molecules, H₂ molecules and orthorhombic S₈.", "Our list of phases has no other structure of this formula, so none was compared.", "The gap in r²SCAN+rVV10 is typically 20 to 30% too narrow, by our tests.", "With spin–orbit coupling a gap in r²SCAN+rVV10 is usually too narrow, so it needn't be nearer the real one than the gap without."], "caution": "Some of these results are doubtful; see the notes after them.", "structure": {"cell": {"a": 8.385, "b": 12.988, "c": 8.881}, "sites": [["Pb", "8c", 0.117, 0.1799, 0.0228], ["C", "8c", 0.134, 0.6359, 0.7412], ["C", "8c", 0.1768, 0.0166, 0.3136], ["N", "8c", 0.0885, 0.5749, 0.6278], ["N", "8c", 0.1162, 0.0239, 0.176], ["N", "8c", 0.1903, 0.5812, 0.86], ["H", "8c", 0.2129, 0.0823, 0.3798], ["S", "8c", 0.1205, 0.7307, 0.2361]], "relaxed_in": "r²SCAN+rVV10", "before_relaxation": {"source": "a measured one from the Crystallography Open Database", "space_group": "Pbca", "cell": {"a": 8.483, "b": 13.029, "c": 8.858}, "sites": [["Pb", "8c", 0.1189, 0.1789, 0.0244], ["C", "8c", 0.1333, 0.6369, 0.7373], ["C", "8c", 0.1846, 0.016, 0.3113], ["N", "8c", 0.0875, 0.577, 0.6241], ["N", "8c", 0.1223, 0.023, 0.1725], ["N", "8c", 0.1948, 0.583, 0.8547], ["H", "8c", 0.2164, 0.0716, 0.3695], ["S", "8c", 0.1179, 0.73, 0.233]]}}, "values": {"formation_energy_eV_per_atom": -0.013, "energy_above_hull_meV_per_atom": 239, "cohesive_energy_eV_per_atom": 4.8, "band_gap_eV": 2.53, "gap_is_direct": true, "least_direct_gap_eV": 2.53, "density_g_per_cm3": 4.21, "volume_Å3_per_atom": 15.11, "magnetic_order": "none", "formation_energy_with_spin_orbit_eV_per_atom": 0.022, "band_gap_with_spin_orbit_eV": 2.22, "least_direct_gap_with_spin_orbit_eV": 2.22, "covalent_groups_of_non_metals_per_formula_unit": {"C2HN3S": 1}, "dimensions_of_bonding": 3, "is_polar": false, "nearest_neighbours_Å": {"C–H": 1.08, "C–N": 1.33, "C–S": 1.74, "Pb–N": 2.44}, "neighbours": {"Pb": "3 N (1 at 2.44, 1 at 2.52 and 1 at 2.57 Å) and 3 S (1 at 2.98, 1 at 3.00 and 1 at 3.26 Å) [1 more S at 3.56 Å]", "C1": "2 N at 1.34 and 1.36 Å (112° apart) and 1 S at 1.74 Å", "C2": "1 H at 1.08 Å and 2 N at 1.33 and 1.34 Å (N–C–N 113°)", "N1 and N2": "1 C at 1.33 to 1.34 Å, 1 N at 1.37 Å (C–N–N 106 to 107°) and 1 Pb at 2.44 to 2.57 Å", "N3": "2 C at 1.34 and 1.36 Å (103° apart) and 1 Pb at 2.52 Å", "H": "1 C at 1.08 Å", "S": "1 C at 1.74 Å and 3 Pb (1 at 2.98, 1 at 3.00 and 1 at 3.26 Å)"}, "shortest_distances_of_other_pairs_Å": {"Pb–C": 3.2}, "lowest_mixture_of_other_formulas": [{"formula": "C3H6N6", "space_group": "P2_1/c", "share_of_atoms": 0.312, "formation_energy_eV_per_atom": -0.23}, {"formula": "N2", "space_group": "P4_2/mnm", "share_of_atoms": 0.25, "formation_energy_eV_per_atom": -0.047, "structure_is_from": "the Materials Project"}, {"formula": "PbS", "space_group": "Fm-3m", "share_of_atoms": 0.25, "formation_energy_eV_per_atom": -0.671, "structure_is_from": "the Materials Project"}, {"formula": "C", "share_of_atoms": 0.188}], "energy_above_that_mixture_meV_per_atom": 239}, "measured": ["Measured at an unlisted temperature: a = 8.483 Å, b = 13.029 Å and c = 8.858 Å (Cheng et al., Inorganic Chemistry, 2009; COD 4303530). The relaxed volume is 1.2% smaller. In the measured cell, the relaxed fractional coordinates put every atom but H within 0.07 Å of its measured place, and every H within 0.17 Å. A measured place of H is often rough, above all where it was found with X-rays, which hardly see H and put it too near the atom that it is bonded to.", "Measured: volume 15.30 Å³/atom (296 K, diffraction)."], "notes_on_the_results": {"notes": ["Through its 3 N and 3 S, Pb shares corners with 6 Pb (Pb–S–Pb 95 to 154°). That count leaves out C.", "The relaxed crystal is itself among the listed phases, and the Materials Project or the COD lists a sample in its space group.", "No moments survive from a start with parallel spins.", "The band gap is direct, at Γ. The valence bands are as high at a point near k = (0, 0.33, 0), to within 0.01 eV. Here k is in the reciprocal axes of the conventional cell.", "Its band edges weren't searched for again with spin–orbit coupling, so its gap with that may be too wide."]}, "run_times": {"relaxation_and_ground_state": ["The learned potential PET-MAD, first guess at the structure, which DFT may not use (64 atoms): 27 s on 4 vCPUs (AMD EPYC).", "r²SCAN+rVV10 single point, 2 runs (64 atoms): 10 s (8 k-points) and 21 s (12 k-points, spin-polarised) on 16 vCPUs (AMD EPYC).", "r²SCAN+rVV10 relaxation, 2 runs (64 atoms): 20 s (36 k-points, 2 steps) and 36 s (12 k-points, 12 steps) on 16 vCPUs (AMD EPYC).", "r²SCAN+rVV10 single point with band energies, 2 runs (64 atoms, 12 k-points): 17 s (bands at 11 k-points) and 35 s (bands at 47 k-points) on 16 vCPUs (AMD EPYC).", "r²SCAN+rVV10+SOC single point with band energies (64 atoms, 8 k-points, bands at 13 k-points): 48 s on 16 vCPUs (AMD EPYC).", "Together these used 52 vCPU-minutes."]}}